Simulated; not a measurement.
{"formula": "CsBiNb2O7", "space_group": "Pmc2_1", "property": "lattice thermal conductivity", "of": {"temperature_K": 300}, "method": {"name": "the phonons' Boltzmann equation with three-phonon, four-phonon and isotope scattering, and wave-like tunnelling between branches, on forces from r²SCAN", "program": "The DFT code, phono3py 4.13 and FourPhonon 1.3, with our own scripts for the force constants", "known_error": "In our test of r²SCAN near 300 K on 7 crystals with such strongly damped phonons, it was typically a factor of 1.4 from the measured value, and mostly too low."}, "notes": ["The crystal is taken as perfectly ordered, and any mixing of its elements on one kind of site, as in a solid solution, would usually lower the conductivity, and greatly if their masses differ widely.", "The conductivity is a mean over directions, for the perfect lattice as it is at 0 K, whether or not that survives to this temperature.", "The force constants were fitted to the forces in 70 randomly displaced supercells, with Born charges found by perturbation theory with r²SCAN.", "The strongest bonds set the cubic forces' share, which says little of a loosely held atom.", "The carriers' medians are weighted by the heat that each mode carries, and that of the free path needn't be the product of the other two. These medians follow whichever modes still carry the heat, so more scattering can raise them.", "The carriers' speed along a direction is only its part that way, and the figures that name no direction are of the mean.", "Branches are counted from the lowest at each wavevector.", "The phonons' mesh has 243 wavevectors, and a listed mode's share of the heat is that of all its equivalent wavevectors together. The modes nearest Γ also stand for the longer waves that the mesh misses, so their shares, and those of the lowest frequencies, depend on the mesh.", "Tunnelling between branches is in the conductivity, and is left out of the shares of the heat and of the medians.", "Wavevectors q are in the reciprocal axes of the conventional cell.", "The vibrations are calculated without spin–orbit coupling, which can shift them with such heavy atoms."], "caution": "Some of these results are doubtful; see the notes after them.", "structure": {"cell": {"a": 11.539, "b": 5.417, "c": 5.495}, "sites": [["Cs", "2a", 0, 0.2426, 0], ["Bi", "2b", 0.5, 0.223, 0.0585], ["Nb", "4c", 0.2932, 0.2543, 0.4933], ["O", "2b", 0.5, 0.1773, 0.4547], ["O", "4c", 0.1409, 0.2752, 0.4968], ["O", "4c", 0.3169, 0.0547, 0.1737], ["O", "4c", 0.3409, 0.4664, 0.7626]], "relaxed_in": "r²SCAN", "starting_structure": "a calculated one from the Materials Project"}, "values": {"conductivity_W_per_m_K": 1.9, "conductivity_by_axis_W_per_m_K": {"a": 1.0, "b": 2.3, "c": 2.3}, "isotopically_pure_conductivity_W_per_m_K": 1.9, "conductivity_in_100_nm_grains_W_per_m_K": 1.5, "conductivity_by_axis_within_one_100_nm_grain_W_per_m_K": {"a": 0.76, "b": 1.9, "c": 1.9}, "frequency_below_which_heat_is_carried_in_100_nm_grains_cm-1": {"50%": 54, "90%": 487}, "percent_of_heat_by_the_lowest_three_branches_in_100_nm_grains": 43, "lattice_thermal_diffusivity_mm2_per_s": 0.88, "isochoric_heat_capacity_MJ_per_m3_K": 2.12, "heat_carriers": {"median_free_path_nm": 19, "median_speed_km_per_s": 2.0, "median_lifetime_ps": 9.2, "percent_of_heat_capacity_that_carries_half_the_heat": 0.73}, "heat_carriers_along_the_best_direction": {"median_speed_km_per_s": 1.8, "median_lifetime_ps": 7.4, "percent_of_heat_capacity_that_carries_half_the_heat": 0.61}, "heat_carriers_along_the_worst_direction": {"median_speed_km_per_s": 1.8, "median_lifetime_ps": 19, "percent_of_heat_capacity_that_carries_half_the_heat": 0.09}, "frequency_below_which_heat_is_carried_cm-1": {"50%": 38, "90%": 378}, "percent_of_heat_by_frequency_cm-1": {"0 to 100": 72, "100 to 200": 10, "200 to 300": 5, "300 to 400": 4, "400 to 500": 2, "500 to 600": 1, "600 to 700": 3, "over 700": 3}, "percent_of_heat_by_branch": {"1": 18, "2": 22, "3": 16, "4": 4, "5": 3, "6": 2, "7 to 66": 36}, "modes_that_carry_the_most_heat": [{"branch": 2, "at": "q = (0, 1/9, 0)", "equivalent_wavevectors": 2, "frequency_cm-1": 25, "speed_km_per_s": 3.2, "lifetime_ps": 42, "percent_of_heat": 4.4}, {"branch": 3, "at": "q = (0, 0, 1/9)", "equivalent_wavevectors": 2, "frequency_cm-1": 30, "speed_km_per_s": 4.0, "lifetime_ps": 27, "percent_of_heat": 4.3}, {"branch": 2, "at": "q = (0, 0, 1/9)", "equivalent_wavevectors": 2, "frequency_cm-1": 22, "speed_km_per_s": 3.1, "lifetime_ps": 44, "percent_of_heat": 4.2}, {"branch": 3, "at": "q = (0, 1/9, 0)", "equivalent_wavevectors": 2, "frequency_cm-1": 31, "speed_km_per_s": 4.1, "lifetime_ps": 23, "percent_of_heat": 4.0}, {"branch": 3, "at": "q = (1/3, 0, 0)", "equivalent_wavevectors": 2, "frequency_cm-1": 31, "speed_km_per_s": 2.8, "lifetime_ps": 27, "percent_of_heat": 3.3}, {"branch": 2, "at": "q = (0, 1/9, 1/9)", "equivalent_wavevectors": 4, "frequency_cm-1": 26, "speed_km_per_s": 2.1, "lifetime_ps": 38, "percent_of_heat": 3.1}, {"branch": 1, "at": "q = (1/3, 0, 1/9)", "equivalent_wavevectors": 4, "frequency_cm-1": 22, "speed_km_per_s": 1.9, "lifetime_ps": 31, "percent_of_heat": 2.8}, {"branch": 1, "at": "q = (1/3, 1/9, 0)", "equivalent_wavevectors": 4, "frequency_cm-1": 24, "speed_km_per_s": 1.9, "lifetime_ps": 30, "percent_of_heat": 2.8}], "heat_capacity_weighted_anharmonic_linewidth_percent_of_frequency": 4.2, "cubic_forces_at_classical_thermal_displacements_percent_of_harmonic": 15, "four_phonon_percent_of_heat_carrying_phonons_scattering": 13, "tunnelling_percent_of_conductivity": 20}, "ground_state": {"method": "r²SCAN", "program": "dft", "energy_above_hull_meV_per_atom": 0, "magnetic_order": "none"}, "notes_on_the_results": {"notes": ["The conductivity would be 14% higher without four-phonon scattering, and unchanged in the relaxation-time approximation.", "Our own correction for the longest sound waves, which phono3py's mesh samples poorly, gives 13% of the conductivity.", "The grains' walls are taken to scatter every phonon. The conductivity in grains includes 0.37 W/(m K) of tunnelling, which was calculated again with the walls' scattering added to the modes' widths. The values by axis within one grain include tunnelling.", "Tunnelling isn't calculated again for the mean values without four-phonon scattering and with one isotope of each element, but is held at 0.37 W/(m K).", "By the fitted force constants, the lowest optical mode at Γ is 41 cm⁻¹, moving the atoms mostly along a, with 99% of its kinetic energy on Cs; and the lowest mode of the waves that double the cell, at q = (1/2, 0, 0), is 21 cm⁻¹, moving the atoms mostly along b, with 40% of its kinetic energy on Bi, 31% on Nb and 19% on O. Under 40 cm⁻¹ the fit can be off by tens of cm⁻¹, and can hide a weak instability. A mode can be low because its atoms are heavy, so these shares needn't show which atom is held most loosely.", "At 300 K its phonons are strongly damped. Heat then also shifts their frequencies, which is left out, and can change the value by a third or more.", "A separate calculation of its harmonic spectrum, by frozen waves, found no imaginary mode at its own wavevectors.", "The remaining notes are on the crystal's structure and ground state.", "Without spin–orbit coupling, a wide gap in r²SCAN of an oxide of Bi is typically within about 10% of the measured edge of absorption."]}, "run_times": {"this_property": ["Drawing of randomly displaced supercells: 2 s on 4 vCPUs (AMD EPYC).", "r²SCAN single point, 20 runs: from 11 s (66 atoms, 2 k-points) to 32 s (110 atoms, 1 k-point) on 4 vCPUs (AMD EPYC), summing to 7.5 min.", "r²SCAN single point, 54 runs: from 8 s (66 atoms, 4 k-points) to 42 s (110 atoms, 2×2×2 k-mesh) on 16 vCPUs (AMD EPYC), summing to 15 min.", "r²SCAN DFPT permittivity and Born charges with their ground state (22 atoms, 36 k-points, further k-points of its own for the field's response): 26 s on 16 vCPUs (AMD EPYC).", "phono3py and FourPhonon, phonon Boltzmann transport with three-phonon scattering and randomly sampled four-phonon processes, after a fit of force constants to given forces (22 atoms, 243 three-phonon q-points): 5.4 min on 16 vCPUs (Intel Xeon).", "Together these used 6.1 vCPU-hours."]}}